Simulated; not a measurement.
{"what": "Modifying a surface, as before an etch: O replaced by 2 F, on bare monoclinic ZrO₂(-111)", "coverage": "2 exchanges in the cell, which is 1.5 per nm², or 2/3 for each (1×1) cell of the unreconstructed face", "series": "The coverage changes, through 1, 2, 4, 7, 9 and 14 in the cell.", "method": "Plane-wave PAW DFT in our DFT code, with a smooth cutoff centred on 570 eV, a Γ-centred 2×2 mesh, a dipole correction, and Gaussian smearing of 0.02 eV, extrapolated to zero. Slabs and gases were relaxed in r²SCAN+rVV10. RPBE, rev-vdW-DF2 and HSE06 are single points on the r²SCAN+rVV10 structures and lattice, and of those only rev-vdW-DF2 has dispersion. The cell keeps the untreated lattice, so a modified layer can be strained. Energies have no zero-point, thermal or spin–orbit terms, and none is a barrier. Each slab's energy had a search for lower electronic states, spin-polarised ones included (a lighter one in HSE06). Each gas is the lowest of a few shapes, in each functional's own lowest spin, which needn't be the measured ground state.", "starting_surface": "Zr₃₆O₇₂, over 133.1 Å². The slab was cut from the bulk crystal, with 3 trilayers, of which the lowest is held. Its back is bare and relaxed.", "search": "Basin hopping with short anneals, on the learned potentials PET-MAD-XS and PET-MAD-S (1.6), which have no spin, tried 5,534 structures, with the added atoms on the surface, in its bonds and beneath it. The lowest structures on like materials, at a lower coverage (repeated at other sites) and with other added elements were also tried here, first on a learned potential. The surface's own atoms could move, but none was added or lost beyond the exchange, which fixes only the net composition. A structure didn't count if a molecule had come off, if two like added atoms had bonded, if one lay among the held atoms, or if it stood over 6 Å above the starting top. DFT calculated 17 of them and relaxed 12, with PET-MAD-S choosing the optimiser's steps. The lowest in this cell needn't be the real surface's form, nor one that it can reach.", "known_errors": "This surface's values haven't been checked against measurements. On elemental metals, r²SCAN+rVV10 overbound 14 measured adatoms by a mean 12% of their bonds (0.41 eV), and RPBE erred by 5%. Against nine measured enthalpies of reactions among main-group gases, the bare electronic energies were off by a mean 2% (0.16 eV) in r²SCAN+rVV10, 8% in RPBE, 5% in rev-vdW-DF2 and 2% in HSE06. Against four of tungsten's fluorides, which also lack spin–orbit coupling, r²SCAN+rVV10 overbound by a mean 7% (0.9 eV). Removal energies haven't been checked against measurements, and aren't etch rates. They can jump by several eV between coverages, with how well the hole heals. Of about 1,600 whose remaining atoms another calculation also reached, a fifth were over 10% lower with the rest in its lowest known form. RPBE's removal energies can be far below the others'. In one test each on Si, TiN and HfO₂, relaxing the slabs in RPBE at its own volume raised them by 1, 5 and 19% (up to 0.65 eV), which closed under a fifth of that difference. A second search, twice as hard and from another seed, ended over 0.05 eV a cell above or below the first in 3 of 78 plain overlayers, and in 33 of 76 rebuilt layers. Those 33 differed by a median 3% of the mean reaction energy (0.04 eV), and four by over 10%. On the same structures and one k-point, VASP differed from our DFT code by a mean 0.7% in both 173 reaction energies (0.01 eV) and 100 removal energies (0.03 eV).", "lowest_structure_in_r²SCAN+rVV10": "The added atoms lie on the surface, and break none of its back bonds.", "reaction_energies_eV (negative is downhill)": [{"reaction": "O(surface) + 2 HF(g) → 2 F(surface) + H₂O(g)", "mean_from_the_starting_surface": {"r²SCAN+rVV10": -2.6, "RPBE": -1.82, "rev-vdW-DF2": -2.29, "HSE06": -2.22}, "methods_on_its_sign": "they agree", "mean_from_1_to_2_in_the_cell": {"r²SCAN+rVV10": -2.52, "RPBE": -1.76, "rev-vdW-DF2": -2.22, "HSE06": -2.16}}, {"reaction": "O(surface) + F₂(g) → 2 F(surface) + 1/2 O₂(g)", "mean_from_the_starting_surface": {"r²SCAN+rVV10": -5.74, "RPBE": -4.86, "rev-vdW-DF2": -5.29, "HSE06": -5.42}, "methods_on_its_sign": "they agree"}], "taking_off_an_atom": {"about": "The energy to take one atom of the surface into the gas, alone or with ligands from within 5 Å. PET-MAD-S ranked up to 12 unlike atoms that have enough within that reach, mostly with only their own and the nearest others, and DFT relaxed what the easiest of those left behind. That had no further search, so each value is an upper bound on its reaction's energy in this cell. A lone atom was taken from a modified site. Bonds and moves are net changes, since a like atom can drop into the hole. Only these products were tried.", "from_this_surface": [{"leaves_as": "ZrF₄(g)", "its_unpaired_electrons_in_r²SCAN+rVV10": 0, "energy_eV": {"r²SCAN+rVV10": 7.96, "RPBE": 4.02, "rev-vdW-DF2": 6.83, "HSE06": 6.38}, "methods_on_the_sign": "they agree", "bonds_cut": {"Zr–O": 6, "Zr–F": 6}, "its_ligands": "It had none of its 4 ligands, and took 4 from other atoms.", "atoms_tried": 3, "largest_move_of_the_rest_Å": 1.14}]}, "the_modified_layer": {"about": "All in r²SCAN+rVV10, as means over each group. For the surface's own atoms, two numbers are the values before and after the modification. Bonds are judged by distance. A back bond joins two of the starting surface's atoms, other than H and terminal groups, and counts as broken once it's 25% longer or another atom has gone into it. ICOHP (more negative for a stronger covalent bond, and not a bond energy) and the bond order ICOBI come from our DFT code's own, still provisional projection, and compare only between bonds of the same elements. Bader's charges are left out where their basins are in doubt. Löwdin's depend on the projection, and show only trends.", "added_atoms": [{"atoms": "2 F, bonded to 1 Zr", "height_over_those_Å": 1.55, "Bader_charge_e": -0.78, "Löwdin_charge_e": -0.52, "F–Zr": {"length_Å": 2.06, "ICOHP_eV": -4.51, "ICOBI": 0.52}}, {"atoms": "2 F, bonded to 2 Zr", "height_over_those_Å": 1.28, "Bader_charge_e": -0.77, "Löwdin_charge_e": -0.48, "F–Zr": {"length_Å": 2.155, "range_Å": [2.12, 2.19], "ICOHP_eV": -3.52, "ICOBI": 0.39}}], "lowest_and_highest_added_atom_over_the_starting_top_Å": [0.02, 0.24], "mean_distance_to_the_nearest_like_added_atom_Å": {"F": 3.78}, "the_surface's_atoms": [{"atoms": "6 Zr, bonded to 1 F of the added atoms", "rise_Å": -0.02, "Bader_charge_e": [2.65, 2.7], "change_of_Löwdin_charge_e": 0.07, "back_bonds_an_atom": {"before": 6.3, "kept": 5.7, "lost_in_the_exchange": 0.7}, "kept_back_bonds": {"to": "O", "length_Å": [2.174, 2.162], "ICOHP_eV": [-3.96, -4.05], "ICOBI": [0.525, 0.542]}}], "broken_back_bonds_in_the_cell": 0}, "levels_eV": {"about": "The edges are the highest filled and lowest empty levels on the mesh, from the vacuum over the top face. The whole slab's are often states of its untreated back. They are a thin slab's, which may be surface states, and aren't the bulk's ionisation energy or electron affinity.", "edges": {"r²SCAN+rVV10": {"before": {"whole_slab": [-6.85, -2.73]}, "after": {"whole_slab": [-6.98, -2.88]}}, "HSE06": {"before": {"whole_slab": [-7.54, -2.34]}, "after": {"whole_slab": [-7.68, -2.49]}}}, "rise_of_the_vacuum_level_over_the_held_atoms'_potential": {"r²SCAN+rVV10": 0.13, "RPBE": 0.15, "rev-vdW-DF2": 0.14, "HSE06": 0.14}}, "other_structures": {"others_that_r²SCAN+rVV10_relaxed_to_within_0.01_to_0.2_eV_a_cell": 2, "some_with_other_sites_or_bonds (which needn't be the next lowest)": [{"r²SCAN+rVV10_energy_above_this_one_eV_a_cell": 0.41, "added_atoms": "2 F bonded to 2 Zr; 1 F bonded to 1 Zr; 1 F bonded to 3 Zr. Broken bonds of the surface's own: 0."}, {"r²SCAN+rVV10_energy_above_this_one_eV_a_cell": 0.52, "added_atoms": "2 F bonded to 2 Zr; 1 F bonded to 1 Zr; 1 F bonded to 3 Zr, with at least one of those over 0.6 Å above it. Broken bonds of the surface's own: 0."}]}, "structure": {"about": "Relaxed in r²SCAN+rVV10, in Cartesian Å, and without its 63 deepest atoms.", "cell": [[11.97, 0.0, 0.0], [-4.981, 11.115, 0.0], [0.0, 0.0, 28.0]], "added": ["F 2.61 7.10 11.04", "F -3.15 10.84 11.03", "F 6.74 6.41 10.85", "F 1.07 10.01 10.83"], "others": ["O 0.32 2.62 10.80", "O -2.33 5.47 10.32", "O 3.39 1.78 10.29", "O 4.02 9.20 10.25", "O 9.60 1.70 10.21", "O -1.51 9.04 10.15", "O 4.17 5.33 10.12", "O 0.18 5.34 10.02", "O 6.47 9.01 9.98", "O 5.84 1.51 9.96", "Zr -1.14 3.61 9.89", "Zr 5.02 7.30 9.89", "Zr -0.63 11.00 9.86", "O 6.63 3.92 9.67", "Zr 4.59 3.33 9.63", "Zr -1.09 7.06 9.59", "Zr 5.22 10.78 9.57", "Zr 2.08 5.84 9.49", "Zr -3.60 9.56 9.48", "Zr 1.46 1.84 9.41", "Zr 7.71 2.07 9.36", "Zr 7.88 5.52 9.25", "Zr 2.20 9.18 9.24", "O 0.86 7.66 9.19", "O 0.15 0.26 9.14", "O 2.49 3.80 8.92", "O -3.18 7.52 8.90", "O 8.12 0.06 8.84", "O 8.94 3.69 8.63", "O -2.29 11.06 8.60", "O 3.36 7.38 8.59", "O 6.11 6.58 8.36", "O 0.48 10.33 8.34", "O -0.17 2.99 8.29", "O 4.59 2.96 7.67", "O -1.17 6.57 7.64", "O 5.16 10.27 7.62", "O 1.66 5.70 7.30", "O -3.99 9.41 7.29", "O 7.31 2.00 7.29", "O 8.10 5.61 7.10", "O 1.80 1.91 7.08", "O 2.45 9.30 7.08"]}, "second_code": {"method": "r²SCAN+rVV10 single points on the same structures, in our DFT code and in VASP (600 eV), in eV. Both use one k-point, so they compare the codes and aren't converged values.", "O(surface) + 2 HF(g) → 2 F(surface) + H₂O(g)": {"our DFT code": -2.59, "VASP": -2.58}, "taking off ZrF₄(g)": {"our DFT code": 7.94, "VASP": 7.92}}, "run_times": ["r²SCAN+rVV10 relaxation of the starting surface in our DFT code, with other functionals' single points (108 atoms): 527 s on 16 vCPUs (AMD EPYC).", "r²SCAN+rVV10 relaxations of a gas in our DFT code, with other functionals' single points, 5 runs (2 to 5 atoms): 143 to 1,851 s each on 8 vCPUs (AMD EPYC, Intel Xeon).", "relaxations with the treatment undone, on the learned potential PET-MAD-S (1.6): 160 s on 16 vCPUs (AMD EPYC).", "HSE06 single points in our DFT code, from r²SCAN+rVV10's states, 2 runs (108 to 110 atoms): 49 to 72 s each on one H200.", "basin hopping on the learned potentials PET-MAD-XS and PET-MAD-S (1.6), 2 runs (110 atoms): 943 to 2,306 s each on 16 vCPUs (Intel Xeon).", "r²SCAN+rVV10 relaxations of a coverage's candidates in our DFT code, with other functionals' single points, 2 runs (110 atoms): 632 to 2,817 s each on 16 vCPUs (AMD EPYC).", "relaxations with a learned potential, and not DFT, 3 runs (110 atoms): 2 s each on one shared H100.", "r²SCAN+rVV10 relaxations of the surfaces that products leave behind, in our DFT code, with other functionals' single points (105 atoms): 466 s on 16 vCPUs (AMD EPYC).", "single point with r²SCAN+rVV10 in our DFT code, 3 runs (105 to 110 atoms): 102 to 123 s each on 16 vCPUs (AMD EPYC)."]}